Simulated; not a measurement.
{"formula": "K2CoH5", "space_group": "P4/mmm", "property": "band gap", "method": {"name": "HSE06, without phonons or spin–orbit coupling, but for the values that name the coupling", "program": "dft", "known_error": "In our tests on eight compounds of Cr, Fe, Co or Ni without moments, HSE06's gap was always wider than the measured one, by 0.5 to 2.3 eV, about as much as it lay above plain r²SCAN's."}, "notes": ["If this gap lies between the filled and the empty d levels of Co, HSE06 may overstate it, since in pyrite it sets such levels over 1 eV farther apart than GW does (Zhang and Jiang, 2021, Front. Chem. 9, 747972)."], "values": {"band_gap_eV": 3.26, "gap_type": "direct", "valence_top_at": "A", "conduction_bottom_at": "A", "least_direct_gap_eV": 3.26, "band_gap_with_spin_orbit_eV": 3.2}, "structure": {"cell": {"a": 5.79, "c": 3.36}, "sites": [["K", "2e", 0, 0.5, 0.5], ["Co", "1a", 0, 0, 0], ["H", "1b", 0, 0, 0.5], ["H", "4j", 0.1896, 0.1896, 0]], "relaxed_in": "r²SCAN", "starting_structure": "a calculated one, made by putting other elements into a structure from the Materials Project or the Crystallography Open Database and relaxing it with the learned potential PET-OMat"}, "ground_state": {"method": "r²SCAN", "program": "dft", "energy_above_hull_meV_per_atom": 52, "band_gap_eV": 0.99, "magnetic_order": "none"}, "notes_on_the_results": {"notes": ["The gap with spin–orbit coupling is HSE06's, less the 0.06 eV that the coupling takes from the gap in r²SCAN on this structure."]}, "run_times": {"this_property": ["HSE06 single point with band energies (8 atoms, 128 k-points, bands at 1 k-point): 8 s on 16 vCPUs (Intel Xeon).", "r²SCAN+SOC single point with band energies (8 atoms, 128 k-points, with a search for the band edges over many further k-points): 7 s on 16 vCPUs (Intel Xeon).", "Together these used 4.0 vCPU-minutes.", "Of these, the runs added for a study of the band edges with spin–orbit coupling (methods run: r²SCAN+SOC) used 1.9 vCPU-minutes.", "A calculation may also rest on runs that weren't added for it."]}}